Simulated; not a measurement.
{"step": "Ga–H + H′₂ → Ga–H′ + HH′", "site": "a dangling bond on Ga, backed by three N", "place": "0.9 Å into the Al₀.₂₅Ga₀.₇₅N from interface 1, the Ga face, (0001), of Al₀.₂₅Ga₀.₇₅N under Al₂O₃", "stack": "Al₂O₃ on Al₀.₂₅Ga₀.₇₅N(0001)", "series": ["a molecule that takes the H off one passivated site (at H159, a dangling bond on Ga, backed by three N) in a stack of Al₂O₃ on Al₀.₂₅Ga₀.₇₅N(0001), by the molecule", "the step X–H + H′₂ → X–H′ + HH′ (X is the site's own atom), at the dangling bonds in a stack of Al₂O₃ on Al₀.₂₅Ga₀.₇₅N(0001)", "X–H + H′₂ → X–H′ + HH′ (X is the site's own atom), at the dangling bond that H159 leaves in a stack of Al₂O₃ on Al₀.₂₅Ga₀.₇₅N(0001), and in stacks of the same bonding, by the channel's share of Al"], "model": "The clean cell has 285 atoms and is 11.5 × 11.5 Å in the plane. It repeats 13 Å of Al₀.₂₅Ga₀.₇₅N and 11 Å of amorphous Al₂O₃, with no vacuum. The cell is a periodic stack of 13 Å of Al₀.₂₅Ga₀.₇₅N(0001), at GaN's r²SCAN lattice in the plane, and 11 Å of amorphous Al₂O₃, of about 3.2 g/cm³. The alloy's Al atoms lie at random, while its band edges are those of an ordered crystal. The channel's two faces have 12 N–Al, 10 Ga–O, 4 Al–O, 3 N–H and 1 Ga–H bonds. The film has just enough oxygen to close every shell. The learned potentials NEP89 and PET-MAD melted the film and cooled it over about 110 ps, with restraints that kept the faces' chosen bonds, the layers and a small dipole, and hindered its crystallising. It was chosen from several such quenches for a clean gap and a weak field in the channel, in r²SCAN, as Al₂O₃ on GaN(0001), whose elements were then changed. r²SCAN made and undid 24 defects in it, to let it settle, and relaxed its atoms and its period. A real interface has many local structures, and this is only one model. The disorder of so small a cell leaves a built-in field of about 0.6 V/nm in the film, in HSE06, which shifts its levels with depth. The Al₂O₃ has partly ordered, following the crystal, with its O in five planes, so it is no true glass, though its band edges are taken as the glass's.", "method": "Plane-wave PAW DFT in our DFT code, with waves that fade out about a cutoff of 510 eV and end at 561, the one k-point (¼, ¼, ¼) and 0.01 eV of Gaussian smearing. A model of springs sketched routes for this step, with its possible partners and the sides from which they meet. A learned potential followed those, and proposed 2 routes. The meta-GGA r²SCAN took a single point at each one's top, and relaxed the ends of each, with all atoms free in a fixed lattice. It ran a climbing-image nudged elastic band of five inner images on 1 of them. The screened hybrid HSE06 then relaxed that route's ends and band again. The values in the double range-separated hybrid HISS are single points on HSE06's structures. The values in r²SCAN+rVV10 and the GGA RPBE are single points on r²SCAN's structures. The periodic images of each stage's fitted dipole are removed by this study's own model of layered dielectrics. Every functional's start, top and end were solved with a search for lower electronic states. This is one step at one site of one model, and another mechanism can be lower. The energies have no vibrations, tunnelling or temperature.", "known_errors": "Against 10 measured activation energies of H₂'s reaction with dangling bonds and of the H's loss, with zero-point terms, HSE06 was 0.35 eV off on average (16% of their size). That missed our marks, but beat predicting no change between like cases. The others' mean misses were: HISS 0.36 eV (17%), r²SCAN 0.39 eV (18%). At the Si and Ge of a channel, its barriers counted from H₂ in the gas were on average 0.33 eV too low (21%), and its energies to free an H atom 0.48 eV too high (18%). Some of the measured barriers count from H₂ dissolved in the oxide, which could move that first error by 0.1 eV (6%) either way. Those are all in Si, SiGe, SiC or SiO₂, and no other material's, passivant's or step's energy was checked. In 162 cases drawn at random, a wider search from another seed found a top over 0.1 eV lower in r²SCAN for 11, by up to 1.05 eV (65% of its barrier). In 124 cases, VASP's r²SCAN barrier on the same structures differed by 0.01 eV on average (0.9%).", "conventions": "The reaction energy is the end's less the start's. Each is this route's own local minimum, with the reactants or the products side by side, and their lowest form can lie well under it. Atoms keep their numbers in the clean stack, but for added ones and the site's own H, which follow those, and z runs across the layers. Each near atom is given in one periodic image, so a bond may cross the cell's edge. An IAO charge is an atom's charge in our DFT code's intrinsic atomic orbitals.", "bonds_in_HSE06": {"broken": ["Ga144–H286", "H287–H288"], "formed": ["Ga144–H287", "H286–H288"]}, "barrier_eV": {"HSE06": 1.13, "HISS": 1.26, "r²SCAN": 1.11, "r²SCAN+rVV10": 1.1, "RPBE": 1.07}, "reverse_barrier_eV": {"HSE06": 1.47, "HISS": 1.61, "r²SCAN": 1.47, "r²SCAN+rVV10": 1.47, "RPBE": 1.48}, "reaction_energy_eV": {"HSE06": -0.35, "HISS": -0.35, "r²SCAN": -0.36, "r²SCAN+rVV10": -0.37, "RPBE": -0.4}, "eV over the neutral passivated site alone and H₂ in the gas": {"start": {"HSE06": 0.94, "HISS": 0.89, "r²SCAN": 0.88, "r²SCAN+rVV10": 0.77, "RPBE": 1.31}, "top": {"HSE06": 2.06, "HISS": 2.14, "r²SCAN": 1.99, "r²SCAN+rVV10": 1.87, "RPBE": 2.39}, "end": {"HSE06": 0.59, "HISS": 0.54, "r²SCAN": 0.52, "r²SCAN+rVV10": 0.4, "RPBE": 0.91}}, "agreement_of_the_functionals": {"spread_of_the_barrier": "0.19 eV, or 17% of HSE06's barrier", "all_give_the_reaction_energy_one_sign": true}, "paths": {"HSE06": {"distance_along_it_angstrom": [0.0, 0.88, 1.74, 2.61, 3.44, 4.32, 5.22], "uncorrected_energy_eV": [0.0, 0.15, 1.13, 0.91, 0.31, -0.19, -0.35], "lengths_angstrom": {"Ga144–H286": [1.55, 1.56, 1.8, 2.06, 2.3, 2.73, 3.12], "Ga144–H287": [3.07, 2.68, 2.52, 2.22, 1.67, 1.57, 1.55], "H286–H288": [1.75, 1.63, 0.85, 0.77, 0.75, 0.74, 0.74], "H287–H288": [0.75, 0.75, 1.3, 1.86, 1.88, 1.87, 1.97]}}, "r²SCAN": {"distance_along_it_angstrom": [0.0, 0.87, 1.66, 2.48, 3.34, 4.3, 5.01], "uncorrected_energy_eV": [0.0, 0.21, 1.11, 0.9, 0.26, -0.26, -0.36], "lengths_angstrom": {"Ga144–H286": [1.54, 1.56, 1.82, 2.09, 2.37, 2.82, 3.11], "Ga144–H287": [3.04, 2.62, 2.51, 2.18, 1.64, 1.56, 1.54], "H286–H288": [1.75, 1.55, 0.84, 0.76, 0.75, 0.74, 0.74], "H287–H288": [0.75, 0.76, 1.34, 1.84, 1.86, 1.86, 1.99]}}}, "hydrogen's_vibrations_in_r²SCAN": {"moving_atoms_with_all_others_held": ["H286", "H287", "H288"], "harmonic_modes_per_cm": {"start": [260, 422, 494, 596, 745, 865, 994, 2045, 4245], "top": ["484i", 443, 721, 892, 985, 1169, 1332, 1386, 2883], "end": [337, 401, 507, 554, 592, 660, 851, 2091, 4442]}, "zero_point_energy_to_add_eV": {"barrier": {"H": -0.053, "D": -0.037}, "reverse_barrier": {"H": -0.039, "D": -0.027}, "reaction_energy": {"H": -0.014, "D": -0.01}}}, "rates": {"about": "Estimates as (kT/h) exp(−barrier/kT), with any zero-point term above, and with no entropy or tunnelling. They are for atoms that already lie as at that end, so the supply of a reactant isn't in them. A barrier under 0.15 eV has none, nor has a path with no top between its ends, or an end that is held or that lies over a dip. The isotope ratio is from the harmonic partition functions of the modes above. An error of 0.1 eV is a factor of 18 at 125 °C, and of 6 at 400 °C.", "forward at 125 °C": {"log10_per_second": {"HSE06": -0.7, "HISS": -2.4, "r²SCAN": -0.5, "r²SCAN+rVV10": -0.3, "RPBE": 0.0}, "spread_in_decades": 2.4, "rate_over_that_with_D_for_every_moving_H": 2.4}, "forward at 400 °C": {"log10_per_second": {"HSE06": 5.1, "HISS": 4.1, "r²SCAN": 5.2, "r²SCAN+rVV10": 5.3, "RPBE": 5.5}, "spread_in_decades": 1.4, "rate_over_that_with_D_for_every_moving_H": 2.0}, "reverse at 125 °C": {"log10_per_second": {"HSE06": -5.2, "HISS": -7.0, "r²SCAN": -5.2, "r²SCAN+rVV10": -5.2, "RPBE": -5.3}, "spread_in_decades": 1.8, "rate_over_that_with_D_for_every_moving_H": 2.3}, "reverse at 400 °C": {"log10_per_second": {"HSE06": 2.4, "HISS": 1.4, "r²SCAN": 2.4, "r²SCAN+rVV10": 2.4, "RPBE": 2.4}, "spread_in_decades": 1.0, "rate_over_that_with_D_for_every_moving_H": 2.0}}, "electrons_in_HSE06": {"gap of Al₀.₂₅Ga₀.₇₅N, eV": 3.71, "start": {"iao_charges": {"H286": -0.15, "H287": 0.03, "H288": 0.04, "Ga144": 0.67}}, "top": {"iao_charges": {"H286": -0.01, "H287": -0.24, "H288": 0.13, "Ga144": 0.84}, "localised orbitals over the valence edge of Al₀.₂₅Ga₀.₇₅N": [{"eV": 0.43, "spin": "both", "filling": 1.0, "largest_shares": {"H287": 0.34, "O151": 0.12, "H286": 0.08, "N121": 0.07}}]}, "end": {"iao_charges": {"H286": 0.03, "H287": -0.16, "H288": 0.01, "Ga144": 0.7}}}, "ends_in_HSE06": {"start": [{"atom": "H286", "bonds_angstrom": {"Ga144": 1.549}}, {"atom": "H287", "bonds_angstrom": {"H288": 0.75}}, {"atom": "H288", "bonds_angstrom": {"H287": 0.75}}, {"atom": "Ga144", "bonds_angstrom": {"H286": 1.549, "N126": 1.967, "N130": 1.978, "N135": 1.978}, "bond_angles_degrees": [102.1, 106.7, 109.9, 111.2, 112.8, 114.1]}], "end": [{"atom": "H286", "bonds_angstrom": {"H288": 0.74}}, {"atom": "H287", "bonds_angstrom": {"Ga144": 1.546}}, {"atom": "H288", "bonds_angstrom": {"H286": 0.74}}, {"atom": "Ga144", "bonds_angstrom": {"H287": 1.546, "N135": 1.965, "N130": 1.973, "N126": 1.974}, "bond_angles_degrees": [100.3, 107.9, 109.4, 111.3, 112.0, 115.2]}]}, "near_atoms_in_HSE06_angstrom": {"start": {"H288": [0.8, 0.12, 0.5], "H286": [-0.87, 0.31, 0.03], "H287": [1.54, 0.06, 0.59], "Ga144": [-0.7, 0.25, -1.51], "O272": [-0.3, 0.9, 2.12], "N135": [0.71, -1.01, -2.08], "Ga136": [2.51, -0.64, -1.39], "Al199": [-0.21, 2.46, 1.22], "Al186": [1.2, 0.03, 2.69], "N130": [-0.17, 2.03, -2.19], "O165": [0.59, -2.94, 0.28], "O163": [1.44, 2.59, 0.33], "O151": [2.88, -1.3, 0.4], "O176": [0.99, -1.7, 2.55], "N126": [-2.51, -0.23, -2.11], "O160": [-1.62, 2.96, 0.21], "Al271": [-1.92, 0.68, 2.9], "O162": [-3.13, -2.01, 0.18], "Al275": [2.11, -2.73, 1.41], "Al147": [-2.9, -2.0, -1.57], "O225": [2.97, 0.35, 2.49], "Ga145": [-1.54, 3.29, -1.62], "O171": [-3.41, -0.02, 2.27], "Al204": [-0.48, -2.35, 3.29], "O256": [-1.24, -0.89, 3.85], "O232": [-1.51, -3.34, 2.2], "Al230": [4.15, -0.78, 1.66], "Al228": [-4.29, -1.18, 1.28], "N99": [-0.66, 0.27, -4.66], "Ga111": [-2.45, -0.25, -4.06], "Al200": [-3.15, -3.62, 1.15]}, "top, those over 0.1 Å from the start": {"H288": [0.0, 0.0, 0.0], "H286": [-0.83, -0.18, -0.02], "H287": [1.24, 0.35, -0.15], "Ga144": [-0.68, 0.19, -1.77], "O272": [-0.25, 0.86, 2.0], "N135": [0.68, -1.09, -2.18], "Ga136": [2.34, -0.53, -1.2], "O151": [2.86, -1.35, 0.49]}, "end, those over 0.1 Å from the start": {"H288": [-0.83, -1.05, 1.06], "H286": [-1.52, -1.3, 1.01], "H287": [-0.43, 0.56, 0.0], "O151": [2.72, -1.18, 0.45], "O162": [-3.25, -2.02, 0.18], "Al228": [-4.38, -1.17, 1.32]}}, "run_times": ["r²SCAN relaxation in our DFT code (285 atoms): 55 s on 16 vCPUs (AMD EPYC).", "r²SCAN single point with a search for lower states in our DFT code, 4 runs (285 to 287 atoms): 111 to 308 s each on 16 vCPUs (AMD EPYC, Intel Xeon).", "sketches of the reaction's routes from a model of springs: 4 s on 2 vCPUs (AMD EPYC).", "searches for saddles and their ends with a learned potential, and not DFT (287 atoms): 38 s on one shared H100.", "r²SCAN single point in our DFT code, 2 runs (287 atoms): 53 to 101 s each on 16 vCPUs (Intel Xeon).", "r²SCAN relaxation of a reaction's end in our DFT code, 4 runs (287 atoms): 108 to 155 s each on 16 vCPUs (AMD EPYC, Intel Xeon).", "r²SCAN elastic band in our DFT code (287 atoms): 1,287 s on 16 vCPUs (Intel Xeon).", "HSE06 relaxation in our DFT code (285 atoms): 322 s on 16 vCPUs (AMD EPYC).", "HSE06 single point with a search for lower states in our DFT code (285 atoms): 36 s on one H200.", "HSE06 relaxation of a reaction's end in our DFT code, 2 runs (287 atoms): 760 to 815 s each on 16 vCPUs (Intel Xeon).", "HSE06 elastic band in our DFT code (287 atoms): 2,854 s on 32 vCPUs (AMD EPYC).", "HSE06 single point with a search for lower states in our DFT code, 3 runs (287 atoms): 898 to 1,144 s each on 32 vCPUs (AMD EPYC, Intel Xeon).", "HISS single point with a search for lower states in our DFT code, 3 runs (287 atoms): 829 to 1,118 s each on 32 vCPUs (AMD EPYC 9755, Intel Xeon).", "HISS single point with a search for lower states in our DFT code (285 atoms): 59 s on one H200.", "RPBE single point with a search for lower states in our DFT code, 4 runs (285 to 287 atoms): 124 to 196 s each on 16 vCPUs (AMD EPYC, Intel Xeon).", "r²SCAN+rVV10 single point with a search for lower states in our DFT code, 4 runs (285 to 287 atoms): 179 to 247 s each on 16 vCPUs (AMD EPYC, Intel Xeon, Intel Xeon 6975P-C).", "r²SCAN displacements of hydrogen in our DFT code, 3 runs (287 atoms): 472 to 803 s each on 16 vCPUs (AMD EPYC 9R45, Intel Xeon)."]}